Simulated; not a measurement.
{"formula": "Na7U5Si4O24", "space_group": "P-1", "property": "refractive index and optical absorption", "method": {"name": "r²SCAN+U by independent particles, moved to HSE06's gap, without excitons, local fields, phonons or spin–orbit coupling", "program": "dft", "known_error": "We have no test on magnets, and in our tests on 54 other crystals with direct gaps over 1.2 eV, it missed the refractive index measured below the gap by 3% on average."}, "notes": ["In a magnet one shift for all transitions is crude, and those within an ion's own shell, which colour many such crystals, are missing. With uranium, spin–orbit coupling could lower the edge by anything from almost nothing to about 1.2 eV, and no value from this spectrum is corrected for that. If p, d or f levels of uranium form a band edge, spin–orbit coupling mixes them, which can brighten a weak or forbidden transition, though not one that parity forbids, and can shrink the spread between polarisations. r²SCAN+U misplaces the f levels of uranium, so the transitions from or to them are unreliable.", "Spin–orbit coupling, which is left out, splits a partly filled f shell, and may change the gap and this spectrum markedly.", "The onsets share the error of HSE06's gap. We have no test on such magnets, and in our tests on four magnetic dioxides of actinides HSE06 missed the measured gap by 0.3 eV on average.", "Coordinates of k are in the reciprocal axes of the conventional cell.", "The remaining notes are on the crystal's structure and ground state.", "The ground state's moments on uranium are the spins alone, without the orbital moments that spin–orbit coupling brings. The real moments on uranium, and their order, may be quite different, or they may vanish.", "In our tests on UO₂, CeO₂ and CeF₃, the gap in r²SCAN+U was about 1 to 3 eV too narrow (against the measured gaps in Chen and Kaltsoyannis, J. Phys. Chem. C 126, 11426, 2022; Lukens et al., Chemical Science, 2023; and Itoh et al., Journal of Luminescence, 2009).", "With spin–orbit coupling a gap in r²SCAN+U is usually too narrow, so it needn't be nearer the real one than the gap without.", "r²SCAN+U can choose the wrong magnetic order, or give one to a crystal that really has none."], "caution": "The crystal's structure or ground state is in some doubt; see the notes after the results.", "structure": {"cell": {"a": 6.837, "b": 6.971, "c": 11.849, "alpha": 95.43, "beta": 98.19, "gamma": 91.05}, "sites": [["Na", "1a", 0, 0, 0], ["Na", "2i", 0.2388, 0.4776, 0.0219], ["Na", "2i", 0.2367, 0.5032, 0.5576], ["Na", "2i", 0.2452, 0.011, 0.5503], ["U", "1d", 0.5, 0, 0], ["U", "2i", 0.0512, 0.71, 0.2699], ["U", "2i", 0.328, 0.2156, 0.2835], ["Si", "2i", 0.1504, 0.8062, 0.761], ["Si", "2i", 0.4947, 0.2804, 0.7697], ["O", "2i", -0.0014, 0.3796, 0.2485], ["O", "2i", 0.0077, 0.04, 0.2895], ["O", "2i", 0.0086, 0.7045, 0.1055], ["O", "2i", 0.0927, 0.7164, 0.4339], ["O", "2i", 0.2394, 0.8739, 0.8953], ["O", "2i", 0.2752, 0.2868, 0.7033], ["O", "2i", 0.3109, 0.1493, 0.1067], ["O", "2i", 0.3339, 0.7776, 0.6898], ["O", "2i", 0.3522, 0.2614, 0.444], ["O", "2i", 0.368, 0.5289, 0.2395], ["O", "2i", 0.3811, 0.894, 0.2865], ["O", "2i", 0.4937, 0.2563, 0.9071]], "relaxed_in": "r²SCAN+U (U = 1 eV on uranium)", "starting_structure": "a calculated one from the Materials Project"}, "values": {"refractive_index_at_long_wavelengths": 1.79, "electronic_permittivity": 3.21, "refractive_index_at_589_nm": 1.83, "refractive_index_at_589_nm_by_polarisation": {"nearly perpendicular to the bc plane": 1.77, "along b": 1.79, "nearly perpendicular to the ab plane": 1.91}, "birefringence_at_long_wavelengths": 0.132, "birefringence_at_589_nm": 0.138, "abbe_number": null, "onset_of_direct_absorption_at_1_per_μm_eV": 4.02, "onset_above_band_gap_eV": 1.67, "onset_of_direct_absorption_at_10_per_μm_eV": 5.04, "direct_absorption_at_589_nm_per_μm": 0, "efficiency_of_an_ideal_solar_cell_0.5_μm_thick_by_direct_absorption_percent": 2.9}, "ground_state": {"method": "r²SCAN+U", "program": "dft", "energy_above_hull_meV_per_atom": 0, "magnetic_order": "ferrimagnetic", "kind_of_order_is_decided_in_this_method": false}, "notes_on_the_results": {"notes": ["Every transition is moved up by 1.13 eV, which makes the least direct gap 2.36 eV, as in HSE06. That is also its band gap.", "The transition across r²SCAN+U's least direct gap, at the zone-boundary point k = (0.5, 0.5, −0.5), is forbidden or nearly so: its Kane energy 2|p|²/m is under 0.01 eV. No transition at that point up to 3.0 eV higher has a mean Kane energy of 1 eV.", "Direct absorption that is under 1 per μm, but can still matter in a thick piece, begins at the least direct gap of 2.36 eV.", "Some polarisation reaches 1 per μm at 2.45 eV, and each has done so by 4.34 eV. But they don't all reach it at once until 4.65 eV.", "Up to 9 eV, the mean ε₂, smoothed by 0.1 eV, has a peak of 2.4 at 8.1 eV.", "The mean index rises by 0.0218 from 656 to 486 nm, for an Abbe number of 37.8, which doesn't count, since the crystal absorbs at or near those wavelengths.", "Sunlight (AM1.5G) offers 8.1 mA/cm² above the band gap of 2.36 eV, of which a film 500 nm thick on a mirror, with no reflection at its front, absorbs 1.6. With only the radiative loss of a perfect absorber with that gap, a film's efficiency would be 2.9%.", "The remaining notes are on the crystal's structure and ground state.", "The magnetic order is undecided, since the lowest states are too close to rank with confidence.", "The ground state's band edges weren't searched for again with spin–orbit coupling, so its gap with that may be too wide."]}, "run_times": {"this_property": ["HSE06 single point with band energies, 2 runs (40 atoms, 18 k-points, bands at 6 k-points, spin-polarised): 11 to 15 min each on 32 vCPUs (AMD EPYC).", "PBEsol+U single point, 2 runs (40 atoms, 9 k-points, spin-polarised): 39 to 55 s each on 4 vCPUs (AMD EPYC).", "PBEsol+U search for the lowest filling of the orbitals (40 atoms, 9 k-points, spin-polarised, light settings): 4.0 min on 4 vCPUs (AMD EPYC).", "r²SCAN+U single point with independent-particle optics, 2 runs (40 atoms, 96 k-points, spin-polarised): 4.5 min (1 k-point for the optics, 111 empty bands) and 54 min (179 empty bands, k·p interpolation between the k-points) on 16 vCPUs (AMD EPYC).", "Together these used 30 vCPU-hours."]}}